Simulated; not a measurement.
{"material": "amorphous Ge₃₁S₃₆Se₃₃", "family": "infrared chalcogenide glasses", "design": {"base": "Se", "second": "Ge", "second_percent": 31, "third": "S", "third_percent": 36, "fourth": null, "fourth_percent": 0}, "nominal_atomic_percent": {"Ge": 31.0, "S": 36.0, "Se": 33.0}, "method": "One cell of this glass, which learned potentials quenched from the melt and DFT then relaxed. One cell's values scatter about the glass's. The melts were cooled under a load, which was chosen to bring six trial glasses near their measured densities. So fast a quench leaves more disorder than a real glass has, and the composition may really crystallise or unmix. VASP then calculated the cells in r²SCAN+rVV10 at one k-point, without spin. A cell counts as relaxed if no force is over 0.15 eV/Å. A learned potential proposes how the ions follow a strain or a field, and directions in which it slides are pinned. That can leave one cell's modulus a fifth too high. The moduli are Voigt's averages, an upper bound. Neighbours are counted within 0.4 Å of the sum of their covalent radii but not across four-membered rings, and their means are over the atoms. The mean bond length averages each kind of bond's median. The formation energy is from the elements' crystals and molecules, whose runs had their own cutoff and k-meshes, with no correction. The electrons' responses are plain r²SCAN's. The spectrum is of independent electrons on a finer mesh, with the empty bands raised by HSE06's shift. Tauc's line is fitted where α is 100,000 to 400,000 per cm. The index is at 1550 nm, from that spectrum alone. The index leaves out the defects' absorption, below the Tauc gap or under 0.25 eV in r²SCAN. A nearly gapless cell's index can be a fifth from the others'.", "check_against_measurements": {"summary": "Against measurements on chalcogenide films and glasses, this method's mean error, and its root-mean-square error in a change, were: density 3% low and 4% (32 cases, and 1 with no value); Young's modulus 14% low and 20% (32 cases); index 7% high and 11% (18 cases); dielectric constant κ 4% high and 24% (8 cases, and 2 with no value); Tauc gap 22% low and 29% (27 cases). Over amorphous materials of all sorts, they were 1% high and 2% for 50 bond lengths, and 1% high and 13% for 53 coordination numbers. Between like materials the Tauc gap did no better than predicting no change. There were too few cases to judge dielectric constant κ. No formation energy or thermal conductivity was compared.", "properties": {"density": {"bar": "met", "least_change_taken_as_resolved": "10%"}, "Young's modulus": {"bar": "missed, with an error in a change of 20%, against a bar of 13% and 44% for predicting no change", "least_change_taken_as_resolved": "22%"}, "refractive index": {"bar": "missed, with an error in a change of 11%, against a bar of 3.5% and 22% for predicting no change", "least_change_taken_as_resolved": "13%"}, "mean bond length": {"bar": "missed, with an error in a change of 2.7% among films, against a bar of 2% and 22% for predicting no change", "least_change_taken_as_resolved": "4%"}, "mean coordination number": {"bar": "missed, with an error in a change of 13% (15% among films), against a bar of 10% and 69% for predicting no change", "least_change_taken_as_resolved": "17%"}}, "failed": {"Tauc gap, between like materials": "an error in a change of 29%, against a bar of 9% and 24% for predicting no change"}}, "atoms_in_the_cell": {"Ge": 31, "S": 36, "Se": 33}, "density_g_per_cm3": 3.286, "youngs_modulus_gpa": 11.803, "mean_coordination": 2.62, "mean_bond_length_angstrom": 2.299, "formation_energy_ev_per_atom": -0.243, "static_dielectric_constant": 5.998, "refractive_index": 2.153, "tauc_gap_ev": 1.65, "bulk_modulus_gpa": 10.917, "shear_modulus_gpa": 4.471, "electronic_dielectric_constant": 4.602, "hse06_gap_between_levels_at_gamma_ev": 2.594, "failures": [], "structure_from_the_learned_potential": {"cubic_cell_side_angstrom": 14.447, "positions_angstrom": {"Ge": [[4.739, 12.194, 12.508], [11.103, 1.859, 9.26], [8.55, 11.573, 7.18], [7.511, 0.758, 0.525], [4.892, 0.398, 10.04], [14.249, 12.752, 1.991], [9.114, 6.221, 13.521], [5.302, 6.462, 4.954], [7.533, 7.309, 10.364], [2.39, 12.465, 10.849], [12.357, 10.749, 14.243], [1.686, 8.031, 12.589], [12.837, 4.967, 9.878], [14.332, 10.269, 11.539], [6.811, 12.34, 0.877], [13.396, 0.115, 4.847], [11.752, 7.057, 4.282], [1.293, 11.885, 4.247], [12.335, 7.195, 7.225], [2.595, 8.266, 3.947], [6.026, 3.792, 4.143], [6.16, 12.298, 5.61], [0.548, 5.139, 3.905], [10.577, 8.898, 1.203], [4.974, 6.281, 8.377], [7.497, 3.534, 0.981], [5.391, 1.043, 6.569], [4.256, 3.424, 8.796], [11.153, 13.971, 7.55], [9.488, 8.609, 8.458], [2.124, 6.308, 0.972]], "S": [[10.578, 11.147, 1.089], [12.984, 8.46, 5.502], [1.043, 10.018, 13.422], [13.769, 11.137, 3.461], [9.161, 9.538, 6.471], [4.473, 13.723, 5.559], [9.786, 1.29, 7.554], [11.689, 13.243, 5.525], [13.31, 0.215, 2.616], [0.254, 12.141, 10.414], [8.356, 5.552, 1.072], [3.521, 2.092, 7.146], [4.296, 2.44, 10.779], [8.779, 1.962, 1.927], [13.939, 5.992, 8.189], [6.2, 4.419, 8.274], [5.636, 10.92, 14.072], [5.34, 7.542, 10.151], [11.09, 4.035, 8.876], [12.777, 0.426, 8.789], [3.86, 8.069, 13.204], [7.302, 5.61, 4.49], [7.067, 2.428, 13.537], [2.02, 12.702, 2.292], [5.17, 7.765, 6.729], [6.373, 11.424, 7.668], [7.553, 5.781, 12.001], [4.622, 7.667, 3.234], [8.49, 13.373, 14.221], [5.495, 3.571, 1.98], [4.171, 4.551, 5.1], [2.824, 13.296, 12.886], [8.568, 6.578, 8.529], [11.674, 8.535, 8.864], [1.865, 4.493, 2.216], [13.68, 12.545, 14.31]], "Se": [[11.231, 5.163, 13.266], [2.85, 5.316, 8.792], [1.603, 6.678, 5.396], [0.585, 3.291, 5.431], [4.24, 6.206, 14.31], [12.837, 8.583, 0.653], [7.035, 1.889, 5.063], [9.841, 8.004, 3.242], [11.991, 10.469, 11.911], [2.668, 10.271, 5.322], [10.775, 5.839, 6.064], [13.776, 2.77, 12.646], [6.275, 13.771, 11.654], [8.389, 13.069, 5.347], [0.077, 3.396, 10.508], [5.674, 10.757, 3.835], [8.521, 9.477, 10.448], [2.928, 13.917, 9.091], [12.972, 5.699, 2.77], [12.489, 0.836, 12.347], [7.646, 10.918, 2.588], [6.667, 0.665, 8.492], [10.087, 12.272, 8.84], [5.608, 14.246, 1.56], [0.791, 8.368, 10.416], [3.935, 10.669, 10.876], [1.494, 8.435, 1.898], [0.972, 13.698, 5.789], [10.409, 1.493, 11.524], [12.102, 6.534, 11.559], [0.66, 6.159, 13.568], [12.871, 2.362, 5.457], [9.064, 8.547, 13.854]]}}, "structure_relaxed_by_dft": {"cubic_cell_side_angstrom": 14.482, "positions_angstrom": {"Ge": [[4.76, 12.221, 12.548], [11.085, 1.893, 9.317], [8.571, 11.63, 7.175], [7.548, 0.763, 0.518], [4.925, 0.379, 10.049], [14.283, 12.749, 2.023], [9.115, 6.257, 13.515], [5.306, 6.454, 4.951], [7.528, 7.38, 10.331], [2.407, 12.501, 10.88], [12.363, 10.784, 14.285], [1.684, 8.059, 12.601], [12.829, 4.995, 9.945], [14.352, 10.319, 11.583], [6.902, 12.351, 0.88], [13.473, 0.101, 4.899], [11.804, 7.042, 4.3], [1.293, 11.87, 4.286], [12.36, 7.179, 7.261], [2.617, 8.275, 3.953], [6.043, 3.777, 4.161], [6.18, 12.328, 5.574], [0.595, 5.154, 3.892], [10.619, 8.883, 1.203], [4.972, 6.293, 8.382], [7.461, 3.561, 0.94], [5.449, 1.047, 6.577], [4.287, 3.421, 8.815], [11.179, 14.04, 7.588], [9.512, 8.654, 8.427], [2.171, 6.362, 0.966]], "S": [[10.593, 11.144, 1.127], [13.023, 8.45, 5.539], [1.049, 10.047, 13.458], [13.794, 11.129, 3.489], [9.243, 9.615, 6.442], [4.511, 13.782, 5.54], [9.827, 1.337, 7.54], [11.746, 13.28, 5.587], [13.352, 0.191, 2.667], [0.253, 12.213, 10.478], [8.215, 5.626, 0.993], [3.567, 2.084, 7.154], [4.314, 2.422, 10.794], [8.825, 2.037, 1.862], [13.955, 5.949, 8.229], [6.225, 4.44, 8.3], [5.689, 10.954, 14.107], [5.315, 7.562, 10.16], [11.003, 4.101, 9.038], [12.768, 0.447, 8.898], [3.867, 8.121, 13.209], [7.318, 5.601, 4.511], [7.01, 2.409, 13.555], [2.024, 12.708, 2.335], [5.152, 7.773, 6.72], [6.387, 11.437, 7.638], [7.545, 5.867, 11.979], [4.633, 7.658, 3.221], [8.564, 13.423, 14.251], [5.481, 3.562, 2.001], [4.183, 4.537, 5.125], [2.856, 13.355, 12.913], [8.542, 6.639, 8.479], [11.69, 8.508, 8.908], [1.921, 4.526, 2.202], [13.697, 12.577, 14.369]], "Se": [[11.197, 5.131, 13.291], [2.857, 5.304, 8.81], [1.624, 6.685, 5.407], [0.693, 3.3, 5.429], [4.275, 6.276, 14.328], [12.886, 8.618, 0.637], [7.087, 1.882, 5.058], [9.888, 7.905, 3.207], [12.001, 10.548, 11.946], [2.678, 10.268, 5.352], [10.8, 5.831, 6.082], [13.734, 2.815, 12.69], [6.305, 13.782, 11.662], [8.4, 13.116, 5.327], [0.01, 3.395, 10.542], [5.675, 10.795, 3.796], [8.512, 9.554, 10.391], [2.964, 13.923, 9.099], [13.034, 5.686, 2.788], [12.456, 0.874, 12.385], [7.678, 10.875, 2.577], [6.714, 0.673, 8.514], [10.067, 12.349, 8.866], [5.699, 14.237, 1.624], [0.715, 8.412, 10.434], [3.94, 10.689, 10.921], [1.506, 8.473, 1.911], [0.958, 13.647, 5.863], [10.361, 1.5, 11.574], [12.211, 6.535, 11.692], [0.667, 6.196, 13.618], [13.046, 2.354, 5.608], [9.11, 8.584, 13.876]]}}, "run_times": ["melt and quench on a learned NEP in LAMMPS, and an anneal on PET-MAD-S 1.6, 6 runs (100 atoms): 1,462 to 1,557 s each on 4 vCPUs (AMD EPYC).", "r²SCAN+rVV10 relaxation in VASP, 6 runs (100 atoms): 245 to 1,588 s each on 16 vCPUs (AMD EPYC, Intel Xeon).", "r²SCAN response to a field in VASP, 4 runs (100 atoms): 1,037 to 2,766 s each on 16 vCPUs (AMD EPYC, Intel Xeon).", "r²SCAN+rVV10 force constants in VASP, 3 runs (100 atoms): 612 to 653 s each on 16 vCPUs (AMD EPYC, Intel Xeon).", "r²SCAN+rVV10 elastic constants in VASP, 6 runs (100 atoms): 844 to 1,709 s each on 16 vCPUs (AMD EPYC, Intel Xeon).", "HSE06 levels in VASP, 4 runs (100 atoms): 148 to 227 s each on 16 vCPUs (AMD EPYC, Intel Xeon).", "r²SCAN optical spectrum in VASP, 4 runs (100 atoms): 625 to 1,008 s each on 16 vCPUs (AMD EPYC, Intel Xeon)."]}